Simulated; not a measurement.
{"formula": "Nb2RuB2", "space_group": "P4/mnc", "property": "electric field gradients and quadrupole couplings", "method": {"name": "r²SCAN", "program": "dft", "known_error": "In our tests on 74 crystals, 83 quadrupole couplings of various elements lay typically 10% from the measured ones, and within 25% four times in five, though small ones can be far off."}, "notes": ["The gradients are for atoms at rest. Vzz is the tensor's principal value of largest size. A coupling is the size of eQVzz/h, for the isotope's tabulated quadrupole moment Q (Stone, IAEA, INDC(NDS)-0833, 2021)."], "caution": "Some of these results are doubtful; see the notes after them.", "values": {"sites": {"Nb": {"Vzz_1e21_V_per_m2": -3.5, "asymmetry": 0.36, "isotope": "93Nb", "quadrupole_coupling_size_MHz": 27.1, "highest_NQR_line_MHz": 4.47}, "Ru": {"Vzz_1e21_V_per_m2": -2.62, "asymmetry": 0.0, "isotope": "101Ru", "quadrupole_coupling_size_MHz": 29.1, "highest_NQR_line_MHz": 8.74}, "B": {"Vzz_1e21_V_per_m2": -0.3, "asymmetry": 0.14, "Vzz_axis": "at 90° to its shortest bond (to B)", "isotope": "11B", "quadrupole_coupling_size_MHz": 0.29, "highest_NQR_line_MHz": 0.146}}}, "structure": {"cell": {"a": 5.899, "c": 6.811}, "sites": [["Nb", "8h", 0.1667, 0.313, 0], ["Ru", "4e", 0, 0, 0.2792], ["B", "8g", 0.1122, 0.6122, 0.25]], "relaxed_in": "r²SCAN", "starting_structure": "a calculated one from the Open Quantum Materials Database"}, "ground_state": {"method": "r²SCAN", "program": "dft", "energy_above_hull_meV_per_atom": 33, "magnetic_order": "none"}, "notes_on_the_results": {"notes": ["Among the atoms of B, Vzz lies along 4 different directions.", "By Löwdin's projections, B's p orbital along the axis of Vzz holds 0.93 electrons, and the two across it 0.87 each on average. These counts move charge from anions to cations, so they compare only between sites with like neighbours, and to about 0.03 electron. In our tests an imbalance of under 0.2 electron followed the gradient poorly.", "At Nb and Ru, a coarser mesh of k-points may change the gradient by up to a quarter, or by 0.04 × 10²¹ V/m² where it is small."]}, "run_times": {"this_property": ["r²SCAN single point with electric field gradients, 2 runs (20 atoms): 6 s (360 k-points) and 10 s (768 k-points) on 16 vCPUs (AMD EPYC).", "r²SCAN single point (20 atoms, 360 k-points): 9 s on 16 vCPUs (AMD EPYC).", "Together these used 6.7 vCPU-minutes."]}}